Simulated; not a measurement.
{"formula": "Co5CrO12", "space_group": "P-1", "property": "orbital make-up of the electronic states", "method": {"name": "r²SCAN+U+rVV10 (U = 2.3 eV on Co and 1 eV on Cr), with Löwdin's projections of the states", "program": "our DFT code", "known_error": "In our tests on eleven compounds of Cr to Ni, VASP's U, which acts on other orbitals than our DFT code's, gave the d states 1 to 9 points more of the valence edge, in one made the lowest empty state another band's, and moved the d states' centre up by up to 0.4 eV and the anion's p down by up to 0.6 in the five where those were compared, while another choice of orbitals often changes a share by 10 to 60% of itself."}, "notes": ["Our DFT code projects the states on free atoms' orbitals, made orthogonal by Löwdin's method, and our own script averages over energy, so counts and shares are approximate.", "A shell's centre is the mean energy of the middle 80% of its filled states, over all its element's atoms, and its marks are the means around their 10% and 90% points. Its count includes its share of the bonds, so a formally empty shell has one too.", "What a shell has below the lowest energy that is counted, as in the 2s bands of N, O and F, is left out, so its count can be short.", "Energies are from the valence-band top, and states are counted down to −12 eV. A shell may have gaps between its marks, so its centre is a mean and needn't be a level. Weight in a distant band can pull a mark far out, and the centre too.", "The U lowers the filled states of the shell that it acts on and raises the empty ones, so these figures depend on its size.", "The shares of the highest filled and the lowest empty state are means over any states that are degenerate with them. Those within 0.3 eV can differ, since a flatter band nearby can outweigh that state.", "The rest of the states lies in shells that aren't named, such as most elements' outer s, or in no orbital, as between the atoms. Most metals' empty p shells aren't projected on, so their neighbours' counts and shares take in part of that weight.", "The remaining notes are on the crystal's structure and ground state.", "In our tests on oxides, the gap in r²SCAN with a U missed measured ones by 0.5 eV on average, and was about as often too wide as too narrow.", "r²SCAN+U+rVV10 can choose the wrong magnetic order, or give one to a crystal that really has none.", "With a U, an order of the d orbitals can distort a crystal far more than it really does."], "caution": "The crystal's structure or ground state is in some doubt; see the notes after the results.", "values": {"filled_shells": {"Co 3d": {"electrons_per_atom": 6.9, "centre_eV": -3.73, "lower_mark_eV": -6.1, "upper_mark_eV": -1.1}, "Cr 3d": {"electrons_per_atom": 3.9, "centre_eV": -3.07, "lower_mark_eV": -5.9, "upper_mark_eV": -0.3}, "O 2p": {"electrons_per_atom": 4.8, "centre_eV": -3.16, "lower_mark_eV": -5.9, "upper_mark_eV": -0.8}}, "shares_within_0.3_eV_of_the_valence_band_top_percent": {"O 2p": 65, "Cr 3d": 22, "Co 3d": 11, "the rest": 3}, "shares_within_0.3_eV_of_the_conduction_band_bottom_percent": {"Cr 3d": 55, "Co 3d": 22, "O 2p": 19, "the rest": 3}, "shares_of_the_highest_filled_state_percent": {"O 2p": 59, "Cr 3d": 29, "Co 3d": 9, "the rest": 3}, "shares_of_the_lowest_empty_state_percent": {"Cr 3d": 61, "O 2p": 19, "Co 3d": 17, "the rest": 3}}, "structure": {"cell": {"a": 4.851, "b": 4.851, "c": 8.863, "alpha": 84.59, "beta": 79.83, "gamma": 61.06}, "sites": [["Co", "1a", 0, 0, 0], ["Co", "2i", 0.1665, 0.6665, 0.5], ["Co", "2i", 0.3333, 0.3334, 0.0001], ["Cr", "1f", 0.5, 0, 0.5], ["O", "2i", 0.0341, 0.668, 0.894], ["O", "2i", 0.1241, 0.3394, 0.6095], ["O", "2i", 0.1961, 0.0064, 0.3917], ["O", "2i", 0.2995, 0.6654, 0.106], ["O", "2i", 0.3674, 0.0015, 0.8936], ["O", "2i", 0.4703, 0.66, 0.6083]], "relaxed_in": "r²SCAN+U+rVV10 (U = 2.3 eV on Co and 1 eV on Cr)", "starting_structure": "a calculated one from the Alexandria database"}, "ground_state": {"method": "r²SCAN+U+rVV10", "program": "our DFT code", "energy_above_hull_meV_per_atom": 224, "magnetic_order": "antiferromagnetic", "kind_of_order_is_decided_in_this_method": false}, "notes_on_the_results": {"notes": ["The remaining notes are on the crystal's structure and ground state.", "The crystal's relaxation began in space group C2/m with 18 atoms in the primitive cell, and didn't keep that symmetry.", "The magnetic order is undecided, since the lowest states are too close to rank with confidence.", "In rougher runs, whose k-points may differ, another magnetic order lies only 0.3 meV per Co or Cr atom below the one that is given, and has a gap in r²SCAN+U+rVV10 that is about 0.3 eV narrower.", "The electrons with a U may settle in several states, and this is the lowest that a search found in this cell."]}, "run_times": {"this_property": ["Our DFT code, r²SCAN+U+rVV10 single point with density of states (36 atoms, 96 k-points, 588-point k-mesh for the density of states, spin-polarised): 7.3 min on 16 vCPUs (AMD EPYC)."]}}